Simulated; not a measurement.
{"material": "amorphous SiO₂/largely crystalline HfO₂ with an oxide layer of 50% Al and 50% In", "family": "dipole layers between amorphous silica and largely crystalline hafnia", "design": {"dopant": "Al", "codopant": "In", "share": 50}, "added_cations_1e14_per_cm2": {"Al": 3.63, "In": 3.63}, "method": "Learned potentials made this structure. NEP89 quenched the two films, and PET-MAD relaxed them, and then, with every mass set to 25 u, melted the middle of the stack at 5000 K, held it at 3200 K for 4.5 ps, cooled it to 1400 K in 9 ps and then to 100 K, and relaxed it. r²SCAN at 500 eV (PAW, Γ point, dipole correction) then relaxed it for up to 12 steps, towards 0.12 eV/Å. Atoms tagged 0 stayed where the potentials put them, and those tagged 2 moved as one body. The undoped stacks' and crystalline oxides' values were calculated beforehand in the DFT code, with the same PAW files. A threshold shift is the vacuum step of a blank, which is the same stack with a layer of HfO₂, less this stack's.", "check_against_measurements": "This method missed its check: for six elements, differences between mean shifts were 0.32 V off, where 0.25 was allowed and predicting no change gives 0.44. That supports a large change's direction, and not its size. The other quantities are unchecked. Measured with Al alone, in other stacks: +40 mV for each 10¹⁴/cm² (Suarez-Segovia et al., IEEE Electron Device Letters), and +0.12 V for 0.56 nm of its oxide (Zheng et al., IEEE Transactions on Electron Devices, 2022). No measured shift was compared for In.", "limits": "There is no silicon channel, gate metal or fixed charge, and the layer was put at the interface by hand. The potentials have no explicit long-range electrostatics. PET-MAD's energies favour large dipoles more than r²SCAN's do, so it probably exaggerates differences between layers. The slab's free faces can set its gap. The melt's height is fixed by an assumed volume for each oxide, which the added thickness mostly repeats.", "note": "This is one small glass. Its step scatters from glass to glass by 0.6 to 1.2 V, depending on the layer, so only the mean of many is a prediction. A state's shares are as the DFT code divides it among the atoms, and another division would give other shares.", "zero_of_the_shifts": "The blank only adds HfO₂ to HfO₂, which should shift nothing, yet its vacuum step lies 0.26 ± 0.05 V from that of the stack with no layer, for an unknown cause. So the zero of these shifts is unsure by about that much, and those from the blank were mostly more negative than the measured ones.", "threshold_shift_of_all_cells_V": {"mean": 0.037, "standard_error": 0.075, "cells": 128, "mean_from_the_stack_with_no_layer": 0.302}, "r2SCAN": {"vacuum_step_hafnia_less_silica_eV": -1.416, "slab_gap_eV": 3.625, "highest_filled_state_shares": {"O": 0.95, "Si": 0.0, "Hf": 0.05, "In": 0.0, "Al": 0.0}, "lowest_empty_state_shares": {"O": 0.55, "Si": 0.03, "Hf": 0.09, "In": 0.3, "Al": 0.03}, "threshold_shift_V": -0.244, "largest_force_left_eV_per_angstrom": 0.092, "dopants": {"Al": {"effective_coordination_number": 4.12, "oxygen_bond_angstrom": 1.786, "share_of_its_oxygens_on_Si": 0.31, "share_of_its_oxygens_on_Hf": 0.46}, "In": {"effective_coordination_number": 4.9, "oxygen_bond_angstrom": 2.159, "share_of_its_oxygens_on_Si": 0.28, "share_of_its_oxygens_on_Hf": 0.61}}, "Si_O_Si_bridges": 44, "oxygens_on_one_Si": 8, "O_O_bonds": 0}, "structure_from_the_learned_potentials": {"cell_angstrom": [10.5, 10.5, 29.0], "elements": "O O O O O O Si O O O O Si O Si O O O O O O Si Si O O O Si O O Si Si O O Si O O O Si Si O O O Si O Si O Si O O O O O Si Si Si O O Si Si O Si O Si O Si O O O Si O O O Si O Hf Hf O O Hf O Hf Hf O O Hf O O Hf O O O O O Hf Hf Hf O O O O O O Hf O Hf O O O Hf O Hf O Hf Hf Hf O O Hf O O O O O O Hf O O O O O O O O Hf O O O Hf Hf O O Hf Hf O O In O Al O O O O O Al O O In O O In Al O In Al O", "tags": "01110010100100101010101110010100001011001011010001100111001001001101110112221122112222222111111122212222122211122111112121111222112112212122211111111111111111111111", "positions_angstrom": [[5.513, 0.102, 5.71], [9.51, 0.462, 9.758], [9.859, 6.711, 12.248], [6.13, 7.284, 10.81], [1.048, 9.253, 6.474], [4.401, 6.578, 8.599], [4.33, 3.517, 9.839], [0.268, 1.223, 5.669], [6.266, 1.804, 13.023], [9.171, 1.807, 7.655], [7.974, 6.078, 5.541], [4.819, 1.965, 12.382], [6.774, 4.021, 6.519], [9.333, 6.546, 8.283], [8.22, 0.919, 14.566], [2.059, 8.61, 8.788], [8.576, 9.062, 11.358], [5.366, 3.629, 8.601], [9.515, 6.67, 9.849], [2.837, 3.448, 9.161], [5.068, 7.715, 9.6], [8.251, 4.642, 6.32], [4.324, 4.776, 10.897], [7.616, 7.492, 13.286], [4.243, 3.331, 13.157], [6.03, 10.327, 8.724], [4.247, 4.987, 6.556], [6.781, 0.114, 10.156], [10.263, 1.562, 8.808], [2.318, 8.777, 10.365], [8.074, 7.434, 7.728], [4.642, 2.486, 6.302], [9.298, 1.867, 6.035], [9.106, 3.44, 5.598], [2.033, 10.182, 11.159], [2.879, 0.58, 6.209], [7.871, 1.849, 13.289], [0.246, 6.49, 10.896], [4.71, 0.629, 8.184], [7.489, 8.835, 5.614], [3.864, 0.736, 12.755], [4.408, 0.924, 6.594], [1.355, 7.658, 11.029], [2.348, 0.141, 12.726], [7.22, 0.104, 7.671], [4.387, 4.862, 12.521], [5.75, 8.758, 8.487], [9.016, 5.047, 7.709], [2.831, 7.26, 6.653], [1.984, 3.046, 11.678], [2.279, 9.188, 13.523], [1.318, 0.357, 6.59], [1.547, 7.996, 7.38], [1.545, 3.611, 10.255], [3.163, 5.578, 13.287], [1.024, 5.142, 10.52], [7.268, 7.373, 6.295], [4.265, 6.544, 6.977], [5.048, 8.089, 13.175], [5.257, 3.793, 6.988], [1.049, 0.831, 8.127], [6.107, 7.156, 12.466], [5.643, 7.14, 6.334], [7.098, 10.354, 6.059], [4.804, 2.265, 10.784], [3.902, 8.436, 10.481], [0.276, 7.023, 7.663], [8.322, 0.086, 10.781], [5.816, 5.586, 12.84], [0.265, 2.864, 9.59], [8.124, 0.929, 5.397], [9.046, 8.094, 12.566], [9.027, 7.055, 19.207], [0.388, 1.838, 23.172], [0.388, 7.093, 23.17], [5.641, 2.991, 23.594], [2.105, 4.61, 19.79], [5.593, 3.195, 18.432], [9.142, 8.242, 23.595], [9.139, 9.678, 22.066], [0.421, 5.941, 19.15], [9.08, 9.812, 19.94], [2.133, 8.24, 23.596], [7.388, 7.094, 23.175], [7.388, 0.589, 21.586], [3.888, 0.588, 21.584], [2.138, 4.427, 22.074], [5.639, 8.242, 23.603], [9.139, 5.8, 23.544], [8.634, 8.682, 16.022], [3.772, 2.058, 18.208], [7.291, 9.415, 18.094], [2.283, 3.427, 17.719], [0.226, 0.585, 19.479], [7.314, 0.493, 19.481], [2.139, 0.078, 20.045], [7.392, 3.315, 21.779], [3.888, 5.84, 21.588], [0.391, 5.831, 21.591], [0.204, 7.214, 17.339], [0.39, 3.306, 21.781], [3.888, 7.091, 23.175], [5.635, 0.551, 23.54], [2.137, 9.676, 22.065], [2.072, 2.707, 15.856], [0.388, 8.555, 21.772], [2.141, 5.798, 23.545], [5.64, 4.431, 22.069], [1.171, 9.828, 15.962], [3.999, 0.455, 19.459], [7.108, 1.746, 17.656], [5.638, 9.679, 22.071], [9.142, 4.429, 22.073], [9.319, 8.694, 18.009], [5.628, 9.844, 20.004], [6.439, 7.087, 16.123], [5.425, 8.412, 17.179], [5.544, 4.592, 19.965], [2.136, 2.988, 23.602], [8.941, 1.832, 19.684], [3.889, 3.314, 21.784], [5.456, 7.061, 18.877], [4.027, 4.585, 17.847], [2.073, 8.438, 17.314], [0.523, 4.614, 14.555], [9.137, 0.548, 23.539], [3.889, 8.562, 21.786], [0.388, 0.582, 21.587], [5.822, 9.983, 16.019], [9.549, 4.497, 19.609], [7.387, 5.841, 21.591], [9.446, 0.392, 17.402], [7.622, 0.137, 16.263], [9.139, 2.99, 23.599], [5.636, 5.8, 23.543], [5.722, 1.842, 19.827], [7.389, 1.845, 23.168], [3.868, 5.882, 19.428], [7.388, 8.562, 21.784], [2.137, 0.546, 23.537], [3.887, 1.841, 23.17], [8.991, 3.111, 18.181], [0.75, 2.178, 18.291], [0.664, 9.353, 18.534], [0.456, 1.302, 16.058], [8.482, 1.178, 11.949], [0.38, 5.97, 15.889], [1.378, 7.282, 15.139], [9.5, 2.964, 16.186], [3.715, 7.734, 16.245], [3.685, 9.5, 18.058], [9.054, 5.84, 15.419], [9.337, 4.115, 14.817], [8.439, 3.333, 13.571], [7.338, 4.31, 18.088], [1.926, 3.291, 13.732], [9.874, 8.902, 13.649], [0.841, 4.902, 17.372], [7.245, 6.017, 19.391], [7.918, 7.225, 15.282], [2.308, 7.073, 18.916], [3.423, 7.435, 14.208], [0.843, 8.871, 14.523], [1.381, 1.143, 13.588]]}, "structure_after_r2SCAN": {"cell_angstrom": [10.5, 10.5, 29.0], "elements": "O O O O O O Si O O O O Si O Si O O O O O O Si Si O O O Si O O Si Si O O Si O O O Si Si O O O Si O Si O Si O O O O O Si Si Si O O Si Si O Si O Si O Si O O O Si O O O Si O Hf Hf O O Hf O Hf Hf O O Hf O O Hf O O O O O Hf Hf Hf O O O O O O Hf O Hf O O O Hf O Hf O Hf Hf Hf O O Hf O O O O O O Hf O O O O O O O O Hf O O O Hf Hf O O Hf Hf O O In O Al O O O O O Al O O In O O In Al O In Al O", "tags": "01110010100100101010101110010100001011001011010001100111001001001101110112221122112222222111111122212222122211122111112121111222112112212122211111111111111111111111", "positions_angstrom": [[5.513, 0.102, 5.71], [9.521, 0.394, 9.678], [9.825, 6.688, 12.226], [6.101, 7.214, 10.75], [1.048, 9.253, 6.474], [4.401, 6.578, 8.599], [4.332, 3.46, 9.827], [0.268, 1.223, 5.669], [6.222, 1.475, 12.901], [9.171, 1.807, 7.655], [7.974, 6.078, 5.541], [4.779, 1.831, 12.321], [6.774, 4.021, 6.519], [9.333, 6.546, 8.283], [8.278, 0.856, 14.411], [2.059, 8.61, 8.788], [8.506, 8.97, 11.182], [5.366, 3.629, 8.601], [9.536, 6.625, 9.845], [2.837, 3.448, 9.161], [5.052, 7.719, 9.578], [8.251, 4.642, 6.32], [4.358, 4.697, 10.895], [7.53, 7.46, 13.148], [4.364, 3.213, 13.133], [6.03, 10.327, 8.724], [4.247, 4.987, 6.556], [6.763, 0.119, 10.143], [10.263, 1.562, 8.808], [2.308, 8.749, 10.355], [8.074, 7.434, 7.728], [4.642, 2.486, 6.302], [9.298, 1.867, 6.035], [9.106, 3.44, 5.598], [1.955, 10.167, 11.07], [2.879, 0.58, 6.209], [7.809, 1.732, 13.133], [0.253, 6.444, 10.904], [4.71, 0.629, 8.184], [7.489, 8.835, 5.614], [3.724, 0.704, 12.73], [4.408, 0.924, 6.594], [1.386, 7.592, 11.026], [2.222, 0.097, 12.644], [7.22, 0.104, 7.671], [4.415, 4.734, 12.516], [5.75, 8.758, 8.487], [9.016, 5.047, 7.709], [2.831, 7.26, 6.653], [2.039, 2.948, 11.625], [2.199, 9.121, 13.388], [1.318, 0.357, 6.59], [1.547, 7.996, 7.38], [1.554, 3.575, 10.243], [3.125, 5.372, 13.255], [1.027, 5.085, 10.583], [7.268, 7.373, 6.295], [4.265, 6.544, 6.977], [4.934, 7.992, 13.073], [5.257, 3.793, 6.988], [1.049, 0.831, 8.127], [6.028, 7.091, 12.386], [5.643, 7.14, 6.334], [7.098, 10.354, 6.059], [4.764, 2.164, 10.729], [3.9, 8.449, 10.469], [0.276, 7.023, 7.663], [8.323, 0.023, 10.68], [5.799, 5.533, 12.835], [0.248, 2.851, 9.612], [8.124, 0.929, 5.397], [8.961, 8.062, 12.435], [8.785, 6.884, 18.892], [0.13, 1.632, 22.801], [0.131, 6.886, 22.8], [5.383, 2.785, 23.223], [1.867, 4.412, 19.447], [5.345, 3.038, 18.051], [8.884, 8.036, 23.224], [8.882, 9.471, 21.696], [0.184, 5.778, 18.836], [8.818, 9.644, 19.588], [1.876, 8.034, 23.226], [7.13, 6.888, 22.804], [7.13, 0.382, 21.215], [3.63, 0.382, 21.213], [1.881, 4.22, 21.703], [5.381, 8.036, 23.232], [8.881, 5.594, 23.173], [8.439, 8.55, 15.727], [3.531, 1.904, 17.85], [7.063, 9.266, 17.754], [2.028, 3.273, 17.456], [-0.026, 0.443, 19.12], [7.067, 0.343, 19.139], [1.894, -0.001, 19.661], [7.134, 3.108, 21.408], [3.631, 5.633, 21.218], [0.134, 5.625, 21.22], [-0.025, 7.079, 17.038], [0.132, 3.099, 21.41], [3.63, 6.884, 22.804], [5.378, 0.344, 23.17], [1.88, 9.469, 21.694], [1.856, 2.58, 15.591], [0.131, 8.349, 21.401], [1.884, 5.592, 23.174], [5.382, 4.225, 21.698], [0.992, 9.716, 15.759], [3.76, 0.325, 19.108], [6.88, 1.576, 17.291], [5.38, 9.473, 21.7], [8.884, 4.223, 21.702], [9.093, 8.529, 17.723], [5.379, 9.673, 19.626], [6.255, 6.913, 15.923], [5.223, 8.274, 16.93], [5.287, 4.397, 19.599], [1.879, 2.781, 23.231], [8.678, 1.67, 19.37], [3.631, 3.107, 21.414], [5.225, 6.9, 18.601], [3.784, 4.435, 17.496], [1.855, 8.294, 17.067], [0.328, 4.558, 14.263], [8.88, 0.342, 23.168], [3.632, 8.356, 21.415], [0.13, 0.375, 21.216], [5.626, 9.774, 15.655], [9.299, 4.328, 19.241], [7.13, 5.634, 21.22], [9.234, 0.265, 17.109], [7.405, -0.044, 15.956], [8.881, 2.784, 23.228], [5.379, 5.594, 23.172], [5.48, 1.688, 19.456], [7.131, 1.638, 22.797], [3.635, 5.715, 19.075], [7.13, 8.356, 21.413], [1.879, 0.339, 23.166], [3.63, 1.634, 22.799], [8.752, 2.914, 17.842], [0.468, 2.071, 17.992], [0.424, 9.158, 18.285], [0.173, 1.164, 15.618], [8.524, 1.109, 11.839], [0.187, 5.871, 15.61], [1.205, 7.176, 14.875], [9.336, 2.886, 15.878], [3.514, 7.496, 16.066], [3.471, 9.361, 17.735], [8.859, 5.73, 15.171], [9.152, 4.049, 14.543], [8.196, 3.277, 13.34], [7.098, 4.136, 17.725], [1.838, 3.278, 13.614], [9.773, 8.967, 13.441], [0.67, 4.797, 17.05], [7.015, 5.821, 19.027], [7.716, 7.083, 15.07], [2.06, 6.919, 18.662], [3.276, 7.31, 14.03], [0.723, 8.784, 14.309], [1.169, 1.052, 13.443]]}, "run_times": ["melt and quench of 2 cells with the learned potential PET-MAD, 64 runs (164 atoms): 1,983 to 5,738 s each on 4 vCPUs (AMD EPYC, Intel Xeon).", "r²SCAN relaxation, 128 runs (164 atoms): 97 to 1,461 s each on 16 vCPUs (AMD EPYC, Intel Xeon).", "HSE06 single point, 4 runs (164 atoms): 412 to 609 s each on 16 vCPUs (AMD EPYC)."]}